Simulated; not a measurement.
{"formula": "Pd6Sn2P", "space_group": "P-62m", "property": "phonon-limited electrical resistivity", "method": {"name": "An attempt at harmonic phonons and their coupling to the electrons by linear response in PBEsol, with spin–orbit coupling, and then at the Boltzmann equation, whose result our own script scales to the converged plasma energy", "program": "dft"}, "notes": ["The second relaxation has no spin–orbit coupling.", "It's in PBEsol since we don't run r²SCAN's linear response with spin–orbit coupling."], "caution": "Some of these results are doubtful; see the notes after them.", "structure": {"cell": {"a": 6.979, "c": 3.43}, "sites": [["Pd", "3f", 0.2453, 0, 0], ["Pd", "3g", 0.6153, 0, 0.5], ["Sn", "2c", "1/3", "2/3", 0], ["P", "1b", 0, 0, 0.5]], "relaxed_in": "r²SCAN", "starting_structure": "a calculated one from the Alexandria database"}, "values": {"resistivity_300K_microohm_cm": null}, "ground_state": {"method": "r²SCAN", "program": "dft", "energy_above_hull_meV_per_atom": 4, "magnetic_order": "none"}, "notes_on_the_results": {"notes": ["No value is given. Its phonons are real at the calculated wavevectors but come out imaginary between them, as they do in a crystal that is nearly unstable, or on a mesh that is too coarse. There were 2 runs, in which the phonons' mesh, the k-points and the Fermi surface's mesh stood for supercells of the following widths. At 14, 27 and 82 Å, a calculated phonon was imaginary, at 2.0i meV. At 17, 34 and 102 Å, some phonons came out imaginary between the calculated wavevectors, and λ was 0.31. No larger mesh was tried, by our limits on a calculation's memory and time.", "The run's numbers follow all the same. They may be far off.", "The DFT code relaxed the crystal again in PBEsol, where its volume is 2.2% smaller. Linear response gave its harmonic phonons and their coupling to the electrons, with spin–orbit coupling, on a mesh that stands for a supercell 17 Å wide. The electrons' smearing of 0.4 eV, with which the phonons were calculated, can hide a weak charge-density wave. For the sums over the Fermi surface, the phonons and their coupling were interpolated onto a much denser mesh.", "By the Boltzmann equation, phonons give a perfect crystal 19.4 μΩ cm at 300 K, as the inverse of its mean conductivity. It is 17.7 in the plane of a and b, and 24.1 along c.", "Carriers, in PBEsol: a plasma energy of 4.07 eV, 0.19 states per eV per atom at the Fermi level, and a root mean square speed of 0.73 × 10⁶ m/s. The plasma energy is a root mean square over directions. It is 4.18 in the plane of a and b, and 3.85 along c.", "Scattering: λ = 0.31, and λ_tr = 0.29 with each collision counted by how much it turns the current. Half of λ_tr comes from phonons under 6.2 meV. The lifetime, by Drude's formula, is 15.2 fs.", "In μΩ cm, the resistivity is 1207 λ_tr over the square of the plasma energy in eV, times 0.98 for how fully 300 K excites the phonons, and times 0.94 for the rest: the current favours the states that scatter least, and the bands change within kT of the Fermi level. With only the temperature and the phonons' excitation changed, as in Ziman's formula, it rises by 0.344% per K at 300 K, and falls to 4.24 μΩ cm at 77 K, where that formula errs high. Half of the resistivity at 77 K comes from phonons under 5.3 meV.", "The mean free path, weighted by the current, is 12.3 nm. A square wire 8 nm wide along a, the best of three directions at right angles, would have 44.1 μΩ cm, if its walls scatter every electron diffusely. Wires in other directions may differ: in our two tests on cubic metals, they gave up to 7% more in NiAl, and about twice as much in ReO₃.", "By Drude's formula, the resistivity is scaled from the plasma energy on the Fermi surface's mesh to the converged one. The mean free path isn't scaled, and its change with the mesh isn't given. With an eighth of the points on the mesh for the Fermi surface, the resistivity comes out 4% lower, and changes by up to 6% along single directions, and the wire's differs by 1%. That is usually mostly the coarser mesh's own error, and no error bar. The full mesh's density of states is within 3% of the converged one. These numbers are from the run at 17, 34 and 102 Å. The usual correction of the interpolated phonons, from a finer mesh of k-points, couldn't be had, so they are interpolated plainly, which can put λ a fifth or more off."], "on_the_method": {"known_error": "In our tests on 16 heavy metals it gave 0.6 to 1.3 times the measured resistivities, and typically 0.85 times. Those runs had passed the checks that this one failed."}}, "run_times": {"this_property": ["PBEsol single point, 2 runs (9 atoms): 9 s (112 k-points) and 14 s (735 k-points) on 4 vCPUs (Intel Xeon).", "PBEsol relaxation (9 atoms, 297 k-points, 6 steps): 39 s on 4 vCPUs (Intel Xeon).", "PBEsol+SOC DFPT electron–phonon coupling with its ground state, Boltzmann resistivity and Eliashberg equations, completed despite an imaginary phonon (9 atoms, 128 k-points, 16-point q-mesh, 3,456-point fine k- and q-mesh): 22 min on 60 vCPUs (Intel Xeon).", "PBEsol+SOC DFPT electron–phonon coupling with its ground state, Boltzmann resistivity and Eliashberg equations (9 atoms, 360 k-points, 45-point q-mesh, 9,720-point fine k- and q-mesh): 55 min on 60 vCPUs (Intel Xeon).", "Together these used 77 vCPU-hours."]}}